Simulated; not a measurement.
{"formula": "Bi(HSeO3)(SeO3)", "space_group": "Cc", "property": "point defect", "of": {"defect": "interstitial O"}, "method": {"name": "r²SCAN+rVV10 supercell at one k-point, searched from several starting structures in PBEsol, corrected for its size, and set against HSE06's band edges", "program": "VASP 6.6.1, with our DFT code for the band edges and the permittivity, and pydefect 0.10.1 for the correction", "known_error": "This sort of defect wasn't checked systematically, but donors' levels deeper than 0.1 eV were 0.4 eV from measured ones on average, and anion vacancies' 0.6 eV; formation energies were 0.5 eV off for Schottky and Frenkel pairs, nearly all in halides, and a like calculation of neutral oxygen vacancies was 0.8 eV off."}, "notes": ["The remaining notes are on the crystal's structure and ground state.", "Without spin–orbit coupling, a wide gap in r²SCAN+rVV10 of an oxide of Bi is typically within about 10% of the measured edge of absorption.", "With spin–orbit coupling a gap in r²SCAN+rVV10 is usually too narrow, so it needn't be nearer the real one than the gap without."], "caution": "The crystal's structure or ground state is in some doubt; see the notes after the results.", "structure": {"cell": {"a": 5.483, "b": 7.547, "c": 13.939, "beta": 89.24}, "sites": [["Bi", "4a", 0, 0.1936, 0], ["H", "4a", -0.0843, 0.1082, 0.7994], ["Se", "4a", 0.456, 0.0667, 0.1404], ["Se", "4a", 0.478, 0.3081, 0.822], ["O", "4a", 0.2599, 0.2468, 0.3576], ["O", "4a", 0.2215, 0.3257, 0.6235], ["O", "4a", 0.3267, 0.3543, 0.9256], ["O", "4a", 0.2435, 0.2313, 0.1299], ["O", "4a", 0.4093, -0.0261, 0.0276], ["O", "4a", 0.5592, 0.5278, 0.789]], "relaxed_in": "r²SCAN+rVV10", "starting_structure": "a calculated one from the Materials Project"}, "values": {"host_band_gap_eV": 4.88, "stable_charges": [0, -2], "further_charges_may_be_stable": true, "transition_levels": [{"charges": "0/-2", "above_valence_band_eV": 2.32, "below_conduction_band_eV": 2.56}], "formation_energy_with_fermi_level_at_valence_band_top_eV": {"0": 1.11, "-2": 5.76}, "formation_energy_with_fermi_level_in_mid_gap_eV": 0.88, "growth_for_these_energies": {"favours_the_defect": "most", "chemical_potentials_from_elements_at_0_K_eV": {"O": -1.1}, "in_equilibrium_with": ["the phases into which the crystal would decompose, in its place", "O₂ gas at 1000 K and 1 bar"]}, "opposite_growth": {"chemical_potentials_from_elements_at_0_K_eV": {"O": -1.15}, "in_equilibrium_with": ["the phases into which the crystal would decompose, in its place", "elemental Se", "solid Bi₂(SeO₃)₃ from the Materials Project", "solid Bi(HSeO₃)(SeO₃)·2H₂O (structure by analogy)"], "adds_to_formation_energy_eV": 0.05}}, "ground_state": {"method": "r²SCAN+rVV10", "program": "our DFT code", "energy_above_hull_meV_per_atom": 27, "magnetic_order": "none"}, "notes_on_the_results": {"notes": ["Charges from 0 to −2 were calculated, in a supercell of 120 atoms whose images lie 11.0 Å apart. There, at one k-point, VASP relaxed nine defect structures with PBEsol, and then, with r²SCAN+rVV10, the best at each charge that the defect held. A relaxation stops, often at its first step in the second functional, once it is predicted to gain under 4 meV more in the first or 8 meV in the second, and that gain is counted. One that runs out of steps may have up to 50 meV left. The size correction (after Kumagai and Oba) uses a static permittivity of 8.6 to 18.9 by axis.", "Aligned by the mean electrostatic potential, HSE06's valence-band top lies 0.50 eV below r²SCAN+rVV10's, and its conduction-band bottom 0.38 eV above r²SCAN+rVV10's, whose gap is 4.00 eV with the supercell's settings. These values leave out spin–orbit coupling, which narrows the ground state's gap by 0.75 eV. Unless it is said below, a deep level stays put while those edges move, so its depth changes by that edge's shift.", "The level (0/−2) takes more than one electron at once (negative U), and there the charge −1 lies 0.29 eV higher.", "At a charge of −2, it has 1 Se at 1.69 Å. At a charge of 0, it has 1 Se at 1.61 Å, and one O atom has moved 0.8 Å away from it.", "These energies put the crystal 27 meV per atom above its competing phases, which is within the functional's error, so the chemical potentials are those at which those phases coexist.", "The following capture's numbers are only for information, and aren't settled, since one of its two states is never stable. At a charge of −1 the defect can capture an electron from the conduction-band bottom, which frees 2.84 eV. The atoms then move, by 6.0 amu^½ Å in mass-weighted distance, and give 1.48 eV to phonons, so the emission peaks at 1.36 eV. Of that relaxation, 0.35 eV is the correction for the cell's size, mostly for the ions' polarisation beyond it. The motion and its forces are only those within the cell. By the forces that set off that motion, the phonons' mean energy is 56 meV, and so the Huang–Rhys factor is 27. That makes the band 0.68 eV wide at half its height in the cold, and 0.76 eV at 300 K. The two states' parabolas cross 0.31 eV up, which is the classical barrier to capture without light. Any error in HSE06's gap passes into these energies. This capture is at the level (−1/−2), 2.04 eV above the valence-band top and 2.84 eV below the conduction-band bottom. That isn't among the levels above, since the state at a charge of −1 misses being stable by 0.29 eV where it comes nearest. In that state the hole traps itself. 31% of its orbital is on one O, with 24% on one Se and 30% in all on two more O nearby. The first O's 2 bonds to Bi, of 2.03 to 2.21 Å, lengthen by between 0.09 and 0.20 Å. The O moves 0.26 Å relative to those neighbours. Of the atoms that hold it, two O close from 4.29 to 3.77 Å.", "No run was made at a positive charge, since the search stops where PBEsol shows no level of the defect's own for more holes, so such a state isn't ruled out.", "With the Fermi level at the valence-band top, the formation energy is 3.72 eV at a charge of −1. By these runs that charge is never stable.", "H₂ and O₂ are taken as no richer than at 1000 K and 1 bar, and all else is at 0 K. With the Fermi level less than 2.00 eV below the conduction-band bottom its energy is below zero, so it would form until it had pushed the Fermi level back.", "Only a few of its possible places were calculated, so a lower one may have been missed. Only the nearest neighbours are listed, so longer bonds may be left out. In such a compound of Bi, HSE06's gap may be too wide as well as too narrow, and the levels' depths err with it. The edges' error also passes into the formation energies of charged states, and of those with a shallow or localised carrier.", "The remaining notes are on the crystal's structure and ground state.", "The crystal's relaxation moved far from the starting structure."]}, "run_times": {"this_property": ["Our DFT code, r²SCAN single point (20 atoms, 30 k-points): 12 s on 4 vCPUs (Intel Xeon).", "Our DFT code, r²SCAN single point (20 atoms, 144 k-points): 11 s on 16 vCPUs (Intel Xeon).", "Our DFT code, r²SCAN single point with band energies, 2 runs (20 atoms, 30 k-points): 17 s (bands at 45 k-points) and 68 s (bands at 79 k-points) on 16 vCPUs (Intel Xeon).", "Our DFT code, r²SCAN single point with band energies, 2 runs (20 atoms): 22 s (30 k-points, bands at 15 k-points) and 26 s (72 k-points, bands at 4 k-points) on 4 vCPUs (Intel Xeon).", "Our DFT code, HSE06 single point with band energies (20 atoms, 30 k-points, bands at 4 k-points): 14 min on 16 vCPUs (Intel Xeon).", "Our DFT code, r²SCAN DFPT Γ-point phonons, permittivity and Born charges with their ground state (20 atoms, 30 k-points, 144-point k-mesh for the field's response in a reduced basis): 16 min on 16 vCPUs (Intel Xeon).", "pydefect, finite-size charge corrections, 11 runs: 2 to 10 s each on 4 vCPUs (Intel Xeon), summing to 45 s.", "Its runs, timed or not, include those on the perfect crystal, and any on an element, but not those behind its hull of competing phases."]}}